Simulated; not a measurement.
{"formula": "Mg4VO5", "space_group": "I4/m", "property": "band gap and magnetic moments under pressure", "method": {"name": "r²SCAN+U (U = 1 eV on V), from cells of slightly less and more volume with the shape and atoms relaxed, at 0 K", "program": "dft", "known_error": "In our tests of r²SCAN on nine mostly stiff crystals without moments, the gap's dE/d ln V was on average 1.0 eV from the measured one and its dE/dP 7 meV per GPa, though a soft crystal's error per GPa can be many times that, and those tests say nothing of a magnet's slopes."}, "notes": ["The remaining notes are on the crystal's structure and ground state.", "A non-collinear magnetic order, of which none was calculated, may be lower.", "In our tests on oxides, the gap in r²SCAN with a U missed measured ones by 0.5 eV on average, and was about as often too wide as too narrow.", "r²SCAN+U can choose the wrong magnetic order, or give one to a crystal that really has none."], "caution": "The crystal's structure or ground state is in some doubt; see the notes after the results.", "values": {"gap_slope_with_pressure_meV_per_GPa": 38.2, "gap_slope_with_log_volume_eV": -6.52, "least_direct_gap_slope_with_log_volume_eV": -6.55, "log_moment_slope_with_log_volume": 0.09, "hydrostatic_bulk_modulus_GPa": 171}, "structure": {"cell": {"a": 6.692, "c": 4.237}, "sites": [["Mg", "8h", 0.1995, 0.3988, 0], ["V", "2a", 0, 0, 0], ["O", "2b", 0, 0, 0.5], ["O", "8h", 0.1035, 0.6944, 0]], "relaxed_in": "r²SCAN+U (U = 1 eV on V)", "starting_structure": "a calculated one from the Alexandria database"}, "ground_state": {"method": "r²SCAN+U", "program": "dft", "energy_above_hull_meV_per_atom": 12, "band_gap_eV": 2.55, "magnetic_order": "antiferromagnetic"}, "notes_on_the_results": {"notes": ["With 2% less and more volume (steps of 0.02 in ln V), and the shape and atoms relaxed, in the same magnetic order, the pressure changes by +3.55 and −3.27 GPa, which is a bulk modulus of 171 GPa. Each 1% of volume changes a by 0.33% and c by 0.34%.", "The r²SCAN+U gap changes by +133 meV when squeezed and by −127 meV when stretched, so dE/d ln V is −6.52 eV and dE/dP is 38.2 meV per GPa.", "The least direct gap changes by +134 meV when squeezed and by −128 meV when stretched, so its dE/d ln V is −6.55 eV and its dE/dP is 38.4 meV per GPa.", "The integral of the spin density's size, which is 0.30 μB per atom, changes by −0.19% when squeezed and by +0.18% when stretched, so d ln m/d ln V is 0.09.", "The remaining notes are on the crystal's structure and ground state.", "The lowest calculated mixture of competing phases rests on the fitted energy of V, with which that metal's compounds are usually off by 0.1 eV for each of its atoms, and seldom by over 0.3. Alloys and other metal-rich compounds of V are left out in r²SCAN+U, and one of them might lower the mixture."]}, "run_times": {"this_property": ["r²SCAN+U relaxation in a fixed cell, 5 runs (40 atoms, 96 k-points, spin-polarised): from 17 s (1 step) to 23 s (4 steps) on 16 vCPUs (AMD EPYC), summing to 97 s.", "r²SCAN+U single point with band energies, 3 runs (40 atoms, 96 k-points, bands at 33 k-points, spin-polarised): 20 to 27 s each on 16 vCPUs (AMD EPYC), summing to 69 s.", "Together these used 44 vCPU-minutes."]}}